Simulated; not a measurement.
{"property": "core-level binding energies and their shifts (XPS)", "surface": "amorphous HfO₂ with 6.7 OH per nm²", "species": "What this step leaves on the surface.", "step": "First ligand exchange, on amorphous HfO₂ with 6.7 OH per nm²: Ta(NtBu)(NEt₂)₃ binds at O–H and loses NEt₂ as HNEt₂", "equation": "O–H* + Ta(NtBu)(NEt₂)₃ → O–Ta(NtBu)(NEt₂)₂* + HNEt₂", "notation": "A star marks what is bound to the surface. NtBu is tert-butylimido and NEt₂ is diethylamido.", "molecules": ["Ta(NtBu)(NEt₂)₃, (tert-butylimido)tris(diethylamido)tantalum (TBTDET)", "HNEt₂, diethylamine"], "structure_from": "r²SCAN+rVV10 in our DFT code relaxed it, after a search with a learned potential. In that functional the step's energy is -2.03 eV, where a negative one is downhill. That doesn't show that the step occurs, and the product may have lower forms.", "series": ["Core levels after a step on several surfaces: Ta(NtBu)(NEt₂)₃ binds at X–H and loses NEt₂ as HNEt₂, changing the surface", "Core levels after a step on amorphous HfO₂ with 6.7 OH per nm²: Ta(NtBu)(NEt₂)₃ loses one NEt₂ after another, the first as it arrives from the gas, changing the number of ligands already lost"], "slab": "The slab was cut from a glass that the learned potential PET-MAD-S 1.6 quenched from the melt, and that r²SCAN+rVV10 relaxed to zero stress. Its lower part is held, and carries three split water molecules. That potential placed the water, and annealed the slab, and r²SCAN+rVV10 then chose among several forms. Here its cell has 63 O, 28 Hf, 42 H, Ta, 12 C and 3 N in all, on 1.19 nm², which makes 0.84 of the added species per nm². This is one patch of 1.2 nm² of one glass, whose sites differ from each other and from other patches'.", "definition": "A binding energy is the energy that takes one electron out of that atom's core shell, with the other electrons relaxed and the nuclei held, as in the main line of an X-ray photoelectron spectrum (XPS). It counts from the clean face's vacuum level, with the substrate's own lines held where they are on the clean face, as spectra are aligned in practice. A measured spectrum counts from the sample's Fermi level, and so lies several eV lower, so it's the distances between the lines here, the substrate's included, that compare with one. A shift is this line less the other, so that a positive one is a higher binding energy. Its initial-state part is the change in the depth of the shell's Kohn–Sham level without a hole, and its final-state part is the rest, which is negative where the hole is better screened. Satellites, multiplets and vibrations are left out.", "method": "Plane-wave PAW DFT in VASP 6.6.1, in r²SCAN, HSE06 and PBEsol, all on that one structure, with a cutoff of 450 eV, real-space projectors, Gaussian smearing of 0.05 eV, the Γ point, and the Coulomb kernel cut off across the vacuum. The PAW files are O, Hf_sv_GW, H, Ta_pv, C and N_GW. Each energy is the difference of two self-consistent total energies, with and without the hole (ΔSCF). The hole is spherical and has no spin, and the rest of the core is frozen. The runs have no spin. The electron leaves the slab. Our own classical correction turns the thin slab, with a hole in every cell, into a thick solid with one hole. It treats the hole as a charge in a layered dielectric (after Komsa and Pasquarello, Phys. Rev. Lett. 110, 095505, 2013), whose permittivity is the slab's own answer to a field in r²SCAN. With a hole the bands' fillings are held, with few or no empty bands, so VASP's warnings of too few bands and of their order are expected. The energy is minimised until a step gains under 3 meV, or for at most 16 steps (twice, if those still gain over 30), in PBEsol from the ground state's orbitals, and then in each other functional from the last one's. That aims at the state which grows out of the ground state, though where the hole pulls an empty level down, electrons can drift into it. Charges are Bader's, from critic2, and count the hole's own. They're only a rough guide to a shift, since a hole makes its atom's basin swell, and the border between two atoms of one element moves easily. So a species' gain of Bader electrons overstates what the hole draws from the slab, most of all where its atom is bonded to the surface. A bond here is a distance within about 0.4 Å of the sum of two covalent radii.", "scale": "The calculation gives only differences, so each functional is made to match one measured line of each element, which no shift depends on: Ta 4f7/2 at 21.6 eV from the Fermi level in tantalum (as given by the X-Ray Data Booklet), with HSE06 made to match r²SCAN on TaCl5 gas instead; N 1s at 405.52 eV in NH3 gas (as given by Jana and Herbert, 2023); C 1s at 290.84 eV in CH4 gas (as given by Wang and Chong, 2025); O 1s at 539.9 eV in H2O gas (as given by Ozaki et al., 2016); Hf 4f7/2 at 14.2 eV from the Fermi level in hafnium (as given by the X-Ray Data Booklet), with HSE06 made to match r²SCAN on HfCl4 gas instead. ", "known_errors": "Our lab check was on OH, water and small molecules on oxides, half of them on TiO₂. r²SCAN missed 14 measured shifts between two lines of one element in one sample by 0.30 eV on average, or 11% of their mean size (HSE06 by 0.31 eV and PBEsol by 0.29 eV), and by 1.1 at most, and had the right sign in 14 of the 14 of 0.2 eV or more. It missed 4 distances between lines of unlike elements by 0.34 eV on average, or 0.16% (HSE06 by 0.26 eV and PBEsol by 0.53 eV), and by 0.5 at most. That met our own marks. It had no case like this one, with such a species on this sort of substrate, so these values' errors may be larger. A transition metal's own line in a compound is less sure: r²SCAN missed 6 measured shifts of Ti, Cr, Fe and Co between gases by 0.45 eV on average, or 18% (HSE06 by 0.30 eV). The scale of Ta and Hf is set in a metallic crystal, and carries over to other materials less well. On such scales r²SCAN's binding energies of gases were off from measurements by -0.1 to +0.1 eV for Sn, -1.2 to -0.3 eV for Ti, -1.1 to -0.3 eV for Cr, +0.3 to +0.4 eV for Fe and +0.2 to +0.9 eV for Co (at most 0.3%), and no other element was tested. A distance between such a line and another element's has that error too, and shifts between like compounds should be surer. On the molecules by which we chose the PAW files, r²SCAN's shifts differed on average from those of all-electron PySCF, whose whole core relaxes, by 0.19 eV for Ta (6%; 3 molecules; 0.07 eV in the final-state part alone), 0.04 eV for N (1%; 8 molecules; 0.02 eV in the final-state part alone), 0.05 eV for C (1%; 10 molecules; 0.03 eV in the final-state part alone), 0.03 eV for O (2%; 8 molecules; 0.05 eV in the final-state part alone) and 0.04 eV for Hf (2%; 3 molecules; 0.25 eV in the final-state part alone). In tests on a few insulators and semiconductors, a line moved by 0.03 eV on average and 0.16 at most with the holes twice as far apart, at the same coverage (21 holes, in PBEsol); by 0.03 eV on average and 0.10 at most with a thicker slab (9 holes, in PBEsol); by 0.01 eV on average and 0.08 at most with a finer k-mesh (15 holes, in PBEsol); by 0.03 eV on average and 0.13 at most with a cutoff of 600 eV and exact projectors (9 holes, in r²SCAN). Between our thin slabs of one compound, the distance of the substrate's own lines from each other varies by up to about 0.4 eV (0.7 in SrTiO₃). No shift of a surface species from a free molecule was checked against measurements, and such a one also has the error of the face's vacuum level. The lines are for this coverage, and include the field of the species in the other cells. In three PBEsol tests outside metals, a quarter of the coverage moved a line by 0.14 to 0.37 eV, or 14 to 27% of the species' change to the vacuum level. A line also depends on its structure: bonds 0.02 Å shorter moved one molecule's Hf 4f by 0.22 eV.", "doubts_on_the_structure": ["Each line's atom is described by its bonds in the structure that was used."], "substrate": {"about": "Its own lines are of a hole on one atom near the clean slab's middle, which is only 6 Å under its outermost atoms, moved by their initial-state shifts to the mean of that element's atoms there.", "binding_energy_eV": {"Hf 4f7/2": {"r²SCAN": 20.53, "HSE06": 20.5, "PBEsol": 20.19}, "O 1s": {"r²SCAN": 534.35, "HSE06": 534.35, "PBEsol": 534.51}}, "standard_deviation_of_those_atoms'_levels_in_r²SCAN_eV": {"Hf": 0.2, "O": 0.3}, "electronic_permittivity_in_the_slab's_middle_in_r²SCAN": 4.4, "change_of_the_vacuum_level_from_the_clean_face's_in_r²SCAN_eV": 0.02}, "lines": [{"line": "Ta 4f7/2", "atom": "Ta1", "which_is": "Ta in C12H29N3Ta, bonded to 3 N, and to 2 O of the surface", "atoms_like_it_with_itself": 1, "bond_lengths_ang": {"N": [1.77, 2.0, 2.04], "surface O": [2.07, 2.19]}, "height_over_the_clean_face's_outermost_heavy_atom_ang": 0.9, "binding_energy_eV": {"r²SCAN": 28.57, "HSE06": 28.47, "PBEsol": 28.11}, "shifts": [{"from": "free Ta(NtBu)(NEt2)3's Ta bonded to 4 N", "eV": {"r²SCAN": -0.27, "HSE06": -0.25, "PBEsol": -0.34}, "initial-state_part_in_r²SCAN_eV": 0.44, "final-state_part_in_r²SCAN_eV": -0.71}], "in_r²SCAN": {"bader_charge_without_and_with_the_hole_e": [2.53, 2.34], "species'_gain_of_bader_electrons_with_the_hole": 0.25, "correction_for_the_hole's_images_already_included_eV": 3.17}}, {"line": "N 1s", "atom": "N2", "which_is": "N in C12H29N3Ta, bonded to C and Ta", "atoms_like_it_with_itself": 1, "bond_lengths_ang": {"C": [1.44], "Ta": [1.77]}, "height_over_the_clean_face's_outermost_heavy_atom_ang": 0.8, "binding_energy_eV": {"r²SCAN": 400.86, "HSE06": 400.93, "PBEsol": 401.03}, "shifts": [{"from": "free Ta(NtBu)(NEt2)3's N bonded to C and Ta", "eV": {"r²SCAN": -0.7, "HSE06": -0.68, "PBEsol": -0.75}, "initial-state_part_in_r²SCAN_eV": 0.05, "final-state_part_in_r²SCAN_eV": -0.75}], "in_r²SCAN": {"bader_charge_without_and_with_the_hole_e": [-1.27, -1.13], "species'_gain_of_bader_electrons_with_the_hole": 0.17, "correction_for_the_hole's_images_already_included_eV": 3.14}}, {"line": "C 1s", "atom": "C3", "which_is": "C in C12H29N3Ta, bonded to N and 3 C", "atoms_like_it_with_itself": 1, "bond_lengths_ang": {"N": [1.44], "C": [1.53, 1.53, 1.54]}, "height_over_the_clean_face's_outermost_heavy_atom_ang": 0.3, "binding_energy_eV": {"r²SCAN": 290.06, "HSE06": 290.14, "PBEsol": 290.11}, "shifts": [{"from": "free Ta(NtBu)(NEt2)3's C bonded to N and 3 C", "eV": {"r²SCAN": -0.75, "HSE06": -0.74, "PBEsol": -0.82}, "initial-state_part_in_r²SCAN_eV": 0.1, "final-state_part_in_r²SCAN_eV": -0.85}], "in_r²SCAN": {"bader_charge_without_and_with_the_hole_e": [0.5, -0.63], "species'_gain_of_bader_electrons_with_the_hole": 0.1, "correction_for_the_hole's_images_already_included_eV": 3.08}}, {"line": "N 1s", "atom": "N4", "which_is": "N in C12H29N3Ta, bonded to 2 C and Ta", "atoms_like_it_with_itself": 2, "bond_lengths_ang": {"C": [1.45, 1.46], "Ta": [2.04]}, "height_over_the_clean_face's_outermost_heavy_atom_ang": 2.7, "binding_energy_eV": {"r²SCAN": 401.78, "HSE06": 401.84, "PBEsol": 401.93}, "shifts": [{"from": "free Ta(NtBu)(NEt2)3's N bonded to 2 C and Ta", "eV": {"r²SCAN": -1.03, "HSE06": -1.02, "PBEsol": -1.06}, "initial-state_part_in_r²SCAN_eV": -0.38, "final-state_part_in_r²SCAN_eV": -0.65}], "in_r²SCAN": {"bader_charge_without_and_with_the_hole_e": [-1.26, -1.2], "species'_gain_of_bader_electrons_with_the_hole": 0.14, "range_of_the_like_atoms'_initial-state_shifts_from_this_one_eV": [0.0, 0.34], "correction_for_the_hole's_images_already_included_eV": 3.31}}, {"line": "C 1s", "atom": "C5", "which_is": "C in C12H29N3Ta, bonded to 2 H, N and C", "atoms_like_it_with_itself": 4, "bond_lengths_ang": {"H": [1.1, 1.11], "N": [1.45], "C": [1.51]}, "height_over_the_clean_face's_outermost_heavy_atom_ang": 1.7, "binding_energy_eV": {"r²SCAN": 289.99, "HSE06": 290.03, "PBEsol": 289.96}, "shifts": [{"from": "free Ta(NtBu)(NEt2)3's C bonded to 2 H, N and C (the mean of 6 such atoms, at 290.82 eV in r²SCAN, which lie from 290.63 to 291.03)", "eV": {"r²SCAN": -0.84, "HSE06": -0.83, "PBEsol": -0.88}, "initial-state_part_in_r²SCAN_eV": -0.13, "final-state_part_in_r²SCAN_eV": -0.71}], "in_r²SCAN": {"bader_charge_without_and_with_the_hole_e": [0.4, -0.71], "species'_gain_of_bader_electrons_with_the_hole": 0.09, "range_of_the_like_atoms'_initial-state_shifts_from_this_one_eV": [-0.24, 0.42], "correction_for_the_hole's_images_already_included_eV": 3.21}}, {"line": "C 1s", "atom": "C6", "which_is": "C in C12H29N3Ta, bonded to 3 H and C", "atoms_like_it_with_itself": 7, "bond_lengths_ang": {"H": [1.09, 1.09, 1.09], "C": [1.53]}, "height_over_the_clean_face's_outermost_heavy_atom_ang": 1.4, "binding_energy_eV": {"r²SCAN": 289.02, "HSE06": 289.05, "PBEsol": 289.0}, "shifts": [{"from": "free Ta(NtBu)(NEt2)3's C bonded to 3 H and C (the mean of 3 such atoms, at 289.68 eV in r²SCAN)", "eV": {"r²SCAN": -0.66, "HSE06": -0.65, "PBEsol": -0.73}, "initial-state_part_in_r²SCAN_eV": 0.08, "final-state_part_in_r²SCAN_eV": -0.74}], "in_r²SCAN": {"bader_charge_without_and_with_the_hole_e": [0.05, -1.08], "species'_gain_of_bader_electrons_with_the_hole": 0.09, "range_of_the_like_atoms'_initial-state_shifts_from_this_one_eV": [-0.18, 0.43], "correction_for_the_hole's_images_already_included_eV": 3.17}}, {"line": "O 1s", "atom": "O7", "which_is": "surface O bonded to H and Hf, and to Ta of the species", "atoms_like_it_with_itself": 1, "bond_lengths_ang": {"H": [0.96], "Hf": [2.11], "species Ta": [2.19]}, "height_over_the_clean_face's_outermost_heavy_atom_ang": 0.2, "binding_energy_eV": {"r²SCAN": 536.42, "HSE06": 536.43, "PBEsol": 536.39}, "shifts": [{"from": "the substrate's own line", "eV": {"r²SCAN": 2.07, "HSE06": 2.08, "PBEsol": 1.88}, "initial-state_part_in_r²SCAN_eV": 1.13, "final-state_part_in_r²SCAN_eV": 0.94}], "in_r²SCAN": {"bader_charge_without_and_with_the_hole_e": [-1.33, -0.82], "correction_for_the_hole's_images_already_included_eV": 3.07}}, {"line": "O 1s", "atom": "O8", "which_is": "surface O bonded to 2 Hf, and to Ta of the species", "atoms_like_it_with_itself": 1, "bond_lengths_ang": {"Hf": [2.04, 2.11], "species Ta": [2.07]}, "height_over_the_clean_face's_outermost_heavy_atom_ang": -1.0, "binding_energy_eV": {"r²SCAN": 534.59, "HSE06": 534.61, "PBEsol": 534.69}, "shifts": [{"from": "the substrate's own line", "eV": {"r²SCAN": 0.24, "HSE06": 0.26, "PBEsol": 0.18}, "initial-state_part_in_r²SCAN_eV": 0.14, "final-state_part_in_r²SCAN_eV": 0.1}], "in_r²SCAN": {"bader_charge_without_and_with_the_hole_e": [-1.31, -0.79], "correction_for_the_hole's_images_already_included_eV": 2.97}}], "agreement_of_the_functionals": {"shifts_whose_sign_they_agree_on": 8, "shifts_whose_sign_they_disagree_on": 0, "their_mean_span": "0.09 eV, or 11% of the shifts' mean size"}, "clean_face's_top_atoms'_binding_energies_in_r²SCAN_eV": ["O bonded to H and 2 Hf, 2.6 Å deep: 535.39", "O bonded to H and 2 Hf, 1.3 Å deep: 536.52", "O bonded to H and Hf, 1.5 Å deep: 535.20", "O bonded to 3 Hf, 3.4 Å deep: 534.43", "O bonded to 4 Hf, 3.5 Å deep: 533.94", "O bonded to 4 Hf, 3.2 Å deep: 534.44"], "structure": {"about": "In Å, with z along the outward normal. The atoms with lines are numbered, and the rest of the species and the slab's nearest atoms follow.", "cell_ang": [[11.045, 0.0, 0.0], [-0.301, 10.819, 0.0], [0.0, 0.0, 28.0]], "atoms": ["Ta1 0.00 0.00 0.00", "N2 1.76 -0.05 -0.18", "C3 3.12 0.13 -0.62", "N4 -0.22 1.02 1.75", "C5 -0.01 -3.14 0.82", "C6 4.09 -0.30 0.49", "O7 -0.89 1.84 -0.76", "O8 -0.76 -0.30 -1.90", "C 3.33 1.61 -0.95", "C 3.37 -0.71 -1.88", "H 2.60 1.91 -1.71", "H 4.33 1.80 -1.34", "H 3.17 2.23 -0.06", "H 4.40 -0.58 -2.23", "H 2.68 -0.39 -2.67", "H 3.22 -1.77 -1.66", "H 3.96 -1.36 0.72", "H 3.92 0.28 1.40", "H 5.13 -0.15 0.16", "C 0.81 -0.19 3.68", "C 0.81 1.05 2.79", "C -1.52 1.48 2.22", "C -1.64 3.00 2.36", "H 0.99 -1.08 3.08", "H -0.15 -0.32 4.19", "H 1.58 -0.12 4.45", "H 1.78 1.15 2.31", "H 0.68 1.95 3.42", "H -1.77 1.03 3.19", "H -2.30 1.13 1.53", "H -0.87 3.40 3.02", "H -2.62 3.27 2.77", "H -1.53 3.51 1.40", "C 1.49 -3.21 0.65", "N -0.58 -1.84 0.53", "C -2.03 -1.81 0.67", "C -2.56 -1.98 2.09", "H 1.84 -4.22 0.86", "H 1.98 -2.51 1.32", "H 1.77 -2.94 -0.37", "H -0.27 -3.45 1.84", "H -0.49 -3.89 0.15", "H -2.42 -0.86 0.26", "H -2.48 -2.58 0.02", "H -3.64 -1.83 2.12", "H -2.36 -2.98 2.47", "H -2.09 -1.26 2.76", "H -0.84 2.57 -0.14", "Hf -0.85 -1.78 -3.29", "Hf -1.62 1.46 -2.71", "H -2.97 -3.21 -1.95", "O -1.92 -0.25 -4.20", "O 0.72 -3.26 -2.75", "O 0.76 -1.23 -4.32", "H 0.63 -4.19 -2.48", "H -4.15 1.05 -1.85", "O 3.05 -1.38 -5.19", "H -2.81 3.75 -1.41", "O 2.47 1.60 -4.62", "O -2.75 3.31 -2.26", "O -5.05 1.94 -3.60", "O -2.38 -3.25 -2.71", "H 0.26 4.14 -1.91", "O -3.48 0.45 -2.19", "O 3.66 3.74 -3.80", "O 0.08 2.25 -3.55", "O 4.12 -3.41 -4.03", "Hf 1.63 3.61 -4.05", "Hf 2.11 -2.96 -4.28", "O 5.16 0.04 -5.20", "Hf 1.67 0.02 -5.81"]}, "run_times": ["the ground state of a slab in VASP, in PBEsol and then r²SCAN and then HSE06, with its answer to a field (149 atoms): 2,845 s on 16 vCPUs (AMD EPYC).", "a core hole of a slab in VASP, in PBEsol and then r²SCAN and then HSE06, 8 runs (149 atoms): 1,882 to 2,506 s each on 16 vCPUs (AMD EPYC, Intel Xeon)."]}